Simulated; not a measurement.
{"formula": "Mg2MnSnO6", "space_group": "R3", "property": "magnetic ordering temperature, exchange couplings and magnons", "method": {"name": "r²SCAN+U (U = 1.7 eV on Mn) fit to collinear orders' energies, with a classical Monte Carlo", "program": "The DFT code and UppASD 6.0.2", "known_error": "On oxides and fluorides with a U it was mostly too low, and came within a quarter of the measured ordering temperature for 7 of 9 in our first test but only 1 of 11 in a second, where it gave 0.1 to 2 times the measured one, and it was far too high for a ferromagnetic iodide."}, "notes": ["The couplings are from the energies of collinear orders, with the relaxed crystal held. 18 runs were made, in cells of up to 40 atoms. The k-meshes have 24 to 60 points.", "The Curie–Weiss temperature is much rougher than an ordering temperature, and can have the wrong sign where couplings compete.", "A coupling's neighbours are the number of such pairs that an atom of its first site has, on average.", "With the same couplings, quantum spins S would have mean-field and Curie–Weiss temperatures (S + 1)/S times as large as these classical ones.", "With a U the couplings and magnons may still be too strong. Classical spins order too low, which can hide that in the temperature.", "The values leave out spin–orbit coupling.", "The remaining notes are on the crystal's structure and ground state.", "In our tests on oxides, the gap in r²SCAN with a U missed measured ones by 0.5 eV on average, and was about as often too wide as too narrow.", "r²SCAN+U can choose the wrong magnetic order, or give one to a crystal that really has none."], "structure": {"cell": {"a": 5.111, "c": 13.644}, "sites": [["Mg", "3a", 0, 0, 0], ["Mg", "3a", 0, 0, 0.4959], ["Mn", "3a", 0, 0, 0.7028], ["Sn", "3a", 0, 0, 0.2087], ["O", "9b", 0.0383, 0.3402, 0.7721], ["O", "9b", 0.0465, 0.6753, 0.2769]], "relaxed_in": "r²SCAN+U (U = 1.7 eV on Mn)", "starting_structure": "a calculated one from the Alexandria database"}, "values": {"curie_temperature_K": 23, "mean_field_temperature_K": 29, "curie_weiss_temperature_K": 29, "model_keeps_the_order": true, "magnon_bandwidth_meV": 7.4, "spin_wave_stiffness_meV_Å2": 22, "exchange_stiffness_pJ_per_m": 0.25, "mean_spins_with_what_they_induce_μB": {"Mn": 3.0}, "chief_couplings": [{"pair": "Mn–Mn", "distance_Å": 5.11, "neighbours": 6, "J_meV": 0.34}, {"pair": "Mn–Mn", "distance_Å": 5.42, "neighbours": 6, "J_meV": 0.93}, {"pair": "Mn–Mn", "distance_Å": 7.45, "neighbours": 6, "J_meV": 0.01}, {"pair": "Mn–Mn", "distance_Å": 8.85, "neighbours": 6, "J_meV": -0.01}, {"pair": "Mn–Mn", "distance_Å": 9.04, "neighbours": 12, "J_meV": 0.0}]}, "ground_state": {"method": "r²SCAN+U", "program": "dft", "energy_above_hull_meV_per_atom": 63, "magnetic_order": "ferromagnetic"}, "notes_on_the_results": {"notes": ["They are fitted to E = −Σ J e·e over pairs of unit vectors, so a positive J favours parallel spins. There are 6 couplings, out to 9.0 Å, which take in those of longer bonds. The fit misses the energies by 0.00 meV per spin, where those energies span 5.6 meV per spin.", "All of one atom's couplings add up to: Mn +7.57 meV.", "In the model this order is stable against every small turn, so no spiral, canting or other order lies lower.", "The magnons are from linear spin-wave theory without anisotropy. Their stiffness is the geometric mean of three principal values that run from 16 to 38 meV Å²."]}, "run_times": {"this_property": ["r²SCAN+U single point, 2 runs (20 atoms, 49 k-points, spin-polarised): 13 to 17 s each on 4 vCPUs (AMD EPYC).", "r²SCAN+U single point, 16 runs (spin-polarised): from 10 s (20 atoms, 54 k-points) to 29 s (40 atoms, 30 k-points) on 16 vCPUs (AMD EPYC), summing to 5.2 min.", "UppASD, classical Heisenberg Monte Carlo temperature scan with the model's ground state and spin waves (1 spin and 18 couplings per cell, supercells of some thousands of spins): 16 s on 16 vCPUs (Intel Xeon).", "Together these used 90 vCPU-minutes."]}}